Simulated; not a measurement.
{"material": "amorphous SiO₂/largely crystalline HfO₂ with an oxide layer of 50% La and 50% Sm", "family": "dipole layers between amorphous silica and largely crystalline hafnia", "design": {"dopant": "La", "codopant": "Sm", "share": 50}, "added_cations_1e14_per_cm2": {"La": 3.63, "Sm": 3.63}, "method": "Learned potentials made this structure. NEP89 quenched the two films, and PET-MAD relaxed them, and then, with every mass set to 25 u, melted the middle of the stack at 5000 K, held it at 3200 K for 4.5 ps, cooled it to 1400 K in 9 ps and then to 100 K, and relaxed it. r²SCAN in our DFT code at 500 eV (PAW, Γ point, dipole correction) then relaxed it for up to 12 steps, towards 0.12 eV/Å. Atoms tagged 0 stayed where the potentials put them, and those tagged 2 moved as one body. The undoped stacks' and crystalline oxides' values were calculated beforehand in our DFT code, with the same PAW files. A threshold shift is the vacuum step of a blank, which is the same stack with a layer of HfO₂, less this stack's. The learned potential is poor for open 4f shells, so it melted Y in place of Sm, and only the DFT relaxation tells the two apart. There Sm is trivalent, with its 4f electrons held in the core, so their levels are left out of the gap.", "check_against_measurements": "This method missed its check: for six elements, differences between mean shifts were 0.32 V off, where 0.25 was allowed and predicting no change gives 0.44. That supports a large change's direction, and not its size. The other quantities are unchecked. No measured shift was compared for Sm.", "limits": "There is no silicon channel, gate metal or fixed charge, and the layer was put at the interface by hand. The potentials have no explicit long-range electrostatics. PET-MAD's energies favour large dipoles more than r²SCAN's do, so it probably exaggerates differences between layers. The slab's free faces can set its gap. The melt's height is fixed by an assumed volume for each oxide, which the added thickness mostly repeats.", "note": "This is one small glass. Its step scatters from glass to glass by 0.6 to 1.2 V, depending on the layer, so only the mean of many is a prediction. A state's shares are as our DFT code divides it among the atoms, and another division would give other shares.", "caution": "Some of these results are doubtful; see the notes after them.", "zero_of_the_shifts": "The blank only adds HfO₂ to HfO₂, which should shift nothing, yet its vacuum step lies 0.26 ± 0.05 V from that of the stack with no layer, for an unknown cause. So the zero of these shifts is unsure by about that much, and those from the blank were mostly more negative than the measured ones.", "threshold_shift_of_all_cells_V": {"mean": -0.546, "standard_error": 0.072, "cells": 128, "mean_from_the_stack_with_no_layer": -0.282}, "r2SCAN": {"vacuum_step_hafnia_less_silica_eV": -1.841, "slab_gap_eV": 3.976, "highest_filled_state_shares": {"O": 0.94, "Si": 0.04, "Hf": 0.0, "Sm": 0.0, "La": 0.02}, "lowest_empty_state_shares": {"O": 0.4, "Si": 0.0, "Hf": 0.59, "Sm": 0.01, "La": 0.0}, "threshold_shift_V": 0.925, "largest_force_left_eV_per_angstrom": 0.072, "dopants": {"La": {"effective_coordination_number": 4.84, "oxygen_bond_angstrom": 2.415, "share_of_its_oxygens_on_Si": 0.67, "share_of_its_oxygens_on_Hf": 0.47}, "Sm": {"effective_coordination_number": 5.37, "oxygen_bond_angstrom": 2.323, "share_of_its_oxygens_on_Si": 0.4, "share_of_its_oxygens_on_Hf": 0.55}}, "Si_O_Si_bridges": 40, "oxygens_on_one_Si": 17, "O_O_bonds": 0}, "structure_from_the_learned_potentials": {"cell_angstrom": [10.5, 10.5, 30.0], "elements": "O O O O O O O O O O Si O O Si O Si O Si Si Si O O Si O Si Si O O O O O O O O O Si Si Si Si O O O O Si Si Si Si O O O O O O Si O Si Si Si O Si Si O O O Si O O O O O O O O O Hf O O Hf O O O O Hf Hf O Hf Hf O O O O O O O Hf Hf Hf O O O Hf O O O O Hf O O O O O Hf Hf O O O O Hf O O O Hf Hf O O Hf Hf O O O Hf O Hf O O Hf Hf O Hf O Hf O O O Sm O O La La O O O O Sm O Sm O O O La O La O Sm", "tags": "11111101011001100110110011000111111010000000110010101101010001010100000021221212222211112112111112211221111222121222221121212211222221111121221111111111111111111111", "positions_angstrom": [[10.238, 9.823, 11.123], [3.912, 7.993, 13.289], [6.213, 2.659, 13.609], [0.574, 1.689, 11.094], [10.139, 4.149, 10.544], [6.764, 0.872, 16.167], [4.453, 9.65, 6.982], [8.605, 4.182, 19.588], [8.537, 1.467, 6.533], [8.842, 5.484, 12.105], [4.037, 6.514, 12.626], [7.376, 3.233, 5.22], [0.946, 4.693, 7.222], [1.896, 4.414, 13.067], [5.967, 10.485, 10.754], [6.876, 3.673, 9.143], [5.668, 2.308, 6.745], [6.854, 9.121, 11.1], [0.902, 3.196, 10.573], [7.638, 4.477, 6.261], [7.553, 4.695, 10.26], [6.92, 2.141, 9.632], [7.037, 1.801, 6.005], [3.736, 7.984, 9.041], [9.514, 3.639, 18.327], [9.81, 0.794, 10.447], [4.227, 7.091, 6.634], [0.634, 2.072, 6.813], [2.06, 8.692, 7.115], [0.374, 7.275, 16.535], [2.653, 5.805, 13.165], [4.02, 6.295, 10.97], [5.87, 7.891, 10.795], [1.766, 1.906, 16.2], [4.102, 1.219, 17.233], [10.15, 5.696, 7.245], [10.461, 8.206, 15.223], [1.544, 3.213, 7.551], [5.978, 0.838, 9.392], [6.539, 0.26, 5.628], [0.088, 8.867, 8.947], [5.784, 6.479, 8.61], [7.687, 3.846, 7.759], [4.573, 2.698, 7.871], [9.549, 5.684, 13.551], [4.854, 7.112, 9.831], [0.469, 8.68, 7.365], [9.09, 5.178, 6.12], [8.105, 8.906, 10.063], [5.279, 3.87, 8.785], [8.33, 5.178, 14.47], [10.352, 9.984, 6.59], [8.597, 1.294, 11.366], [9.683, 8.554, 10.236], [9.738, 0.863, 8.72], [2.471, 0.901, 17.269], [5.798, 6.813, 7.003], [9.21, 5.488, 10.366], [4.536, 1.378, 8.827], [9.944, 0.983, 7.119], [3.575, 8.362, 7.452], [5.275, 5.669, 13.174], [6.461, 5.6, 6.174], [0.651, 3.878, 18.593], [6.073, 9.755, 6.845], [1.981, 3.817, 11.583], [9.519, 5.755, 8.739], [6.605, 8.215, 6.693], [3.15, 3.108, 7.21], [6.627, 10.364, 8.26], [1.504, 2.949, 9.139], [10.481, 7.232, 6.848], [4.655, 1.282, 22.963], [9.358, 4.437, 16.939], [1.152, 8.003, 24.352], [1.15, 9.256, 22.769], [1.722, 1.15, 18.669], [6.401, 5.418, 23.252], [6.443, 5.365, 21.161], [1.155, 6.531, 22.965], [6.401, 4.043, 24.722], [8.148, 9.258, 22.769], [9.902, 5.42, 23.252], [4.654, 2.751, 24.354], [2.952, 7.213, 16.223], [1.28, 4.066, 20.535], [4.63, 1.293, 20.656], [6.211, 6.207, 16.27], [8.152, 6.534, 22.962], [9.313, 7.867, 20.708], [5.009, 9.048, 16.136], [1.155, 4.005, 22.772], [8.025, 6.701, 18.579], [4.734, 10.245, 19.373], [3.369, 8.93, 14.963], [4.457, 8.46, 20.406], [1.9, 7.968, 17.866], [2.904, 1.603, 24.78], [2.902, 4.044, 24.731], [9.83, 7.04, 10.736], [0.92, 7.454, 20.805], [9.897, 1.605, 24.779], [2.904, 6.855, 24.78], [7.496, 9.954, 18.49], [9.997, 7.148, 14.047], [8.19, 6.101, 20.348], [3.634, 4.466, 16.356], [6.402, 9.295, 24.728], [8.152, 1.286, 22.954], [4.652, 6.533, 22.961], [5.987, 2.736, 20.366], [9.9, 0.169, 23.253], [4.726, 4.394, 20.526], [6.401, 6.852, 24.779], [9.902, 6.854, 24.778], [4.658, 9.258, 22.767], [4.649, 4.006, 22.771], [2.902, 0.169, 23.252], [1.178, 9.103, 14.614], [10.259, 5.503, 21.112], [1.151, 1.281, 22.969], [4.528, 6.142, 17.123], [4.654, 8.002, 24.352], [9.539, 0.165, 20.988], [2.902, 9.296, 24.721], [8.152, 2.753, 24.348], [5.652, 10.308, 17.428], [6.586, 0.335, 21.168], [8.152, 4.011, 22.766], [6.407, 1.602, 24.777], [8.151, 8.003, 24.353], [9.9, 4.046, 24.724], [6.404, 0.166, 23.252], [2.827, 7.845, 21.226], [3.887, 7.736, 18.61], [7.904, 9.327, 20.422], [1.037, 0.543, 20.368], [2.31, 9.806, 16.93], [1.152, 2.754, 24.356], [9.132, 8.945, 15.794], [2.903, 5.416, 23.257], [9.897, 9.296, 24.725], [2.878, 0.246, 21.188], [3.302, 2.813, 20.354], [8.806, 0.48, 16.774], [1.348, 6.507, 19.134], [9.583, 1.134, 14.787], [7.663, 0.792, 13.408], [1.151, 0.982, 13.895], [2.874, 5.195, 21.164], [4.815, 5.142, 18.788], [2.399, 3.258, 14.067], [6.422, 7.991, 20.6], [8.269, 2.256, 20.724], [3.375, 0.367, 14.397], [6.925, 4.523, 12.805], [1.037, 9.116, 19.503], [0.372, 4.695, 13.675], [0.193, 2.414, 20.774], [4.465, 2.5, 15.131], [9.098, 2.056, 18.368], [1.392, 4.369, 16.304], [7.29, 9.23, 12.62], [8.281, 6.405, 16.504]]}, "structure_after_r2SCAN": {"cell_angstrom": [10.5, 10.5, 30.0], "elements": "O O O O O O O O O O Si O O Si O Si O Si Si Si O O Si O Si Si O O O O O O O O O Si Si Si Si O O O O Si Si Si Si O O O O O O Si O Si Si Si O Si Si O O O Si O O O O O O O O O Hf O O Hf O O O O Hf Hf O Hf Hf O O O O O O O Hf Hf Hf O O O Hf O O O O Hf O O O O O Hf Hf O O O O Hf O O O Hf Hf O O Hf Hf O O O Hf O Hf O O Hf Hf O Hf O Hf O O O Sm O O La La O O O O Sm O Sm O O O La O La O Sm", "tags": "11111101011001100110110011000111111010000000110010101101010001010100000021221212222211112112111112211221111222121222221121212211222221111121221111111111111111111111", "positions_angstrom": [[10.175, 9.813, 11.12], [4.084, 7.757, 13.184], [6.282, 2.362, 13.555], [0.582, 1.644, 11.074], [10.234, 4.175, 10.565], [7.076, 0.586, 16.063], [4.453, 9.65, 6.982], [8.89, 3.841, 19.433], [8.537, 1.467, 6.533], [8.862, 5.433, 12.071], [4.031, 6.276, 12.552], [7.376, 3.233, 5.22], [0.946, 4.693, 7.222], [1.97, 4.227, 13.019], [5.991, 10.452, 10.738], [6.876, 3.673, 9.143], [5.668, 2.308, 6.745], [6.847, 9.058, 11.045], [0.938, 3.151, 10.578], [7.638, 4.477, 6.261], [7.59, 4.676, 10.231], [6.905, 2.147, 9.642], [7.037, 1.801, 6.005], [3.736, 7.984, 9.041], [9.825, 3.3, 18.208], [9.791, 0.793, 10.43], [4.227, 7.091, 6.634], [0.634, 2.072, 6.813], [2.06, 8.692, 7.115], [0.777, 6.843, 16.405], [2.574, 5.702, 13.085], [4.039, 6.155, 10.895], [5.829, 7.855, 10.786], [1.975, 1.568, 16.099], [4.332, 0.873, 17.131], [10.15, 5.696, 7.245], [10.763, 7.818, 15.169], [1.544, 3.213, 7.551], [5.978, 0.838, 9.392], [6.539, 0.26, 5.628], [0.088, 8.867, 8.947], [5.784, 6.479, 8.61], [7.687, 3.846, 7.759], [4.573, 2.698, 7.871], [9.603, 5.355, 13.494], [4.835, 7.075, 9.814], [0.469, 8.68, 7.365], [9.09, 5.178, 6.12], [8.081, 8.847, 9.986], [5.279, 3.87, 8.785], [8.408, 4.756, 14.377], [10.352, 9.984, 6.59], [8.585, 1.326, 11.329], [9.662, 8.535, 10.216], [9.738, 0.863, 8.72], [2.7, 0.562, 17.142], [5.798, 6.813, 7.003], [9.252, 5.481, 10.363], [4.536, 1.378, 8.827], [9.944, 0.983, 7.119], [3.575, 8.362, 7.452], [5.135, 5.268, 13.121], [6.461, 5.6, 6.174], [0.95, 3.484, 18.494], [6.073, 9.755, 6.845], [2.125, 3.646, 11.537], [9.519, 5.755, 8.739], [6.605, 8.215, 6.693], [3.15, 3.108, 7.21], [6.627, 10.364, 8.26], [1.504, 2.949, 9.139], [10.481, 7.232, 6.848], [5.005, 0.752, 22.815], [9.674, 4.108, 16.827], [1.503, 7.473, 24.205], [1.5, 8.726, 22.622], [1.978, 0.73, 18.573], [6.752, 4.888, 23.104], [6.782, 4.851, 21.037], [1.505, 6.001, 22.817], [6.751, 3.513, 24.575], [8.499, 8.728, 22.622], [10.252, 4.89, 23.105], [5.004, 2.221, 24.206], [3.295, 6.905, 16.088], [1.674, 3.491, 20.405], [4.962, 0.832, 20.527], [6.439, 5.929, 16.128], [8.502, 6.004, 22.814], [9.7, 7.399, 20.613], [5.298, 8.801, 15.981], [1.506, 3.475, 22.625], [8.338, 6.453, 18.544], [5.062, 9.835, 19.226], [3.608, 8.663, 14.868], [4.804, 8.038, 20.281], [2.243, 7.618, 17.75], [3.254, 1.073, 24.632], [3.252, 3.514, 24.583], [9.843, 7.037, 10.738], [1.289, 6.908, 20.651], [10.248, 1.075, 24.632], [3.254, 6.325, 24.632], [7.778, 9.576, 18.374], [10.074, 6.767, 14.11], [8.516, 5.687, 20.257], [3.869, 4.141, 16.351], [6.752, 8.765, 24.58], [8.503, 0.756, 22.806], [5.003, 6.003, 22.813], [6.258, 2.271, 20.099], [10.25, -0.361, 23.105], [5.056, 3.946, 20.368], [6.751, 6.322, 24.632], [10.252, 6.324, 24.631], [5.009, 8.728, 22.62], [5.0, 3.476, 22.624], [3.252, -0.361, 23.105], [1.406, 8.733, 14.48], [10.63, 5.005, 20.967], [1.502, 0.751, 22.822], [4.805, 5.812, 17.031], [5.004, 7.472, 24.204], [9.87, -0.35, 20.832], [3.253, 8.766, 24.574], [8.502, 2.223, 24.201], [5.946, 10.021, 17.285], [6.91, -0.148, 21.027], [8.503, 3.48, 22.619], [6.757, 1.072, 24.629], [8.502, 7.473, 24.206], [10.251, 3.516, 24.576], [6.755, -0.364, 23.104], [3.194, 7.357, 21.07], [4.221, 7.382, 18.468], [8.255, 8.827, 20.235], [1.368, 0.038, 20.264], [2.543, 9.463, 16.79], [1.502, 2.224, 24.209], [9.481, 8.525, 15.867], [3.253, 4.886, 23.109], [10.248, 8.766, 24.577], [3.238, -0.267, 21.044], [3.586, 2.357, 20.237], [9.18, 0.145, 16.677], [1.732, 6.076, 18.925], [9.834, 0.751, 14.603], [7.79, 0.596, 13.396], [1.362, 0.686, 13.716], [3.201, 4.734, 21.028], [5.171, 4.82, 18.707], [2.53, 3.115, 14.037], [6.759, 7.525, 20.524], [8.572, 1.791, 20.563], [3.546, 0.088, 14.278], [6.928, 4.252, 12.64], [1.372, 8.651, 19.395], [0.411, 4.366, 13.54], [0.523, 1.91, 20.664], [4.582, 2.235, 15.049], [9.408, 1.727, 18.28], [1.627, 4.212, 16.242], [7.345, 9.087, 12.549], [8.547, 6.151, 16.384]]}, "notes_on_the_results": {"known_limit": "Where our DFT code holds a lanthanide's 4f shell in the core, it uses pslibrary's PAW files with an added f projector. That projector was set by agreement with VASP, so a repeat in VASP isn't wholly independent. "}, "run_times": ["melt and quench of 2 cells with the learned potential PET-MAD, 64 runs (164 atoms): 2,513 to 6,662 s each on 4 vCPUs (AMD EPYC, Intel Xeon).", "r²SCAN relaxation in our DFT code, 128 runs (164 atoms): 166 to 1,082 s each on 16 vCPUs (AMD EPYC, Intel Xeon).", "HSE06 single point in our DFT code, 4 runs (164 atoms): 564 to 1,004 s each on 16 vCPUs (AMD EPYC, Intel Xeon)."]}